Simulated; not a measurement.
{"formula": "Ba6Ga2O", "space_group": "P2_1/c", "property": "relaxed structure and formation energy", "method": {"name": "r²SCAN", "program": "dft", "known_error": "On alloys and other crystals with few anions or none in our tests, it missed measured formation enthalpies by 0.05 eV per atom and volumes by 1.5% on average. Its competing phases and elements may have used one too. Put on one zero, their energies agreed within 0.13 meV per atom in nine of ten, but about one magnetic run in fifty ended in another state."}, "notes": ["A learned potential took the relaxation's first steps, and DFT finished it. No distortion of lower symmetry was looked for, except any that an order of spins or orbitals brings, so the crystal may be unstable against one.", "The hull is built from a list of measured and predicted phases of these elements, in the same method. Most of those were relaxed by a learned potential and then loosely by DFT, which in a few left the potential's cell as it was.", "The states at the Fermi level are averaged over about 0.1 eV.", "A label such as Ba1 counts that element's sites, in the structure's order.", "The formation energy is relative to bcc Ba, α-Ga and O₂ molecules.", "Our list of phases has no other structure of this formula, so none was compared.", "r²SCAN can give a metal moments that are too large, or that the real one lacks, and can choose the wrong order."], "caution": "Some of these results are doubtful; see the notes after them.", "structure": {"cell": {"a": 7.72, "b": 8.075, "c": 13.543, "beta": 124.61}, "sites": [["Ba", "4e", 0.1327, 0.0209, 0.2356], ["Ba", "4e", 0.2392, 0.7153, 0.0518], ["Ba", "4e", 0.3389, 0.1908, 0.054], ["Ga", "4e", 0.2729, 0.0652, 0.7483], ["O", "2a", 0, 0, 0]], "relaxed_in": "r²SCAN", "before_relaxation": {"source": "a calculated one from the Alexandria database", "space_group": "P2_1/c", "cell": {"a": 7.759, "b": 8.232, "c": 13.62, "beta": 124.42}, "sites": [["Ba", "4e", 0.1297, 0.0242, 0.236], ["Ba", "4e", 0.234, 0.7097, 0.0533], ["Ba", "4e", 0.3467, 0.1844, 0.0555], ["Ga", "4e", 0.2767, 0.0759, 0.748], ["O", "2a", 0, 0, 0]]}}, "values": {"formation_energy_eV_per_atom": -0.825, "energy_above_hull_meV_per_atom": 17, "cohesive_energy_eV_per_atom": 3.13, "band_gap_eV": 0.0, "states_at_fermi_level_per_eV_per_atom": 0.75, "unenhanced_sommerfeld_coefficient_mJ_per_K2_per_mol_of_atoms": 1.77, "density_g_per_cm3": 4.68, "volume_Å3_per_atom": 38.6, "magnetic_order": "ferromagnetic", "kind_of_order_is_decided_in_this_method": false, "net_moment_μB_per_formula_unit": 1.09, "dimensions_of_bonding": 3, "is_polar": false, "nearest_neighbours_Å": {"Ba–O": 2.75, "Ba–Ga": 3.33}, "neighbours": {"Ba1": "1 O at 2.75 Å and 2 Ga at 3.33 and 3.49 Å", "Ba2": "1 O at 2.78 Å, 3 Ga (1 at 3.39, 1 at 3.62 and 1 at 3.92 Å) and 4 Ba (1 at 3.90 and 3 at 3.91 Å)", "Ba3": "1 O at 2.75 Å, 3 Ga (1 at 3.36, 1 at 3.55 and 1 at 4.00 Å) and 4 Ba (1 at 3.86, 2 at 3.91 and 1 at 3.92 Å)", "Ga": "8 Ba at 3.33 to 4.00 Å", "O": "6 Ba (4 at 2.75 and 2 at 2.78 Å) [OBa₆ octahedron]"}, "lowest_mixture_of_other_formulas": [{"formula": "Ba8Ga7", "space_group": "P2_13", "share_of_atoms": 0.476, "formation_energy_eV_per_atom": -0.468, "structure_is_from": "the Materials Project"}, {"formula": "Ba2O", "space_group": "Ibam", "share_of_atoms": 0.333, "formation_energy_eV_per_atom": -1.86, "structure_is_from": "our own calculations"}, {"formula": "Ba", "share_of_atoms": 0.191}], "energy_above_that_mixture_meV_per_atom": 17}, "notes_on_the_results": {"notes": ["The magnetic order is undecided, since no order with opposed spins was tried."]}, "run_times": {"relaxation_and_ground_state": ["The learned potential PET-MAD, first guess at the structure, which DFT may not use (18 atoms): 14 s on 4 vCPUs (Intel Xeon).", "r²SCAN single point (18 atoms, 18 k-points, spin-polarised): 68 s on 4 vCPUs (AMD EPYC).", "r²SCAN single point, 3 runs (18 atoms, 72 k-points, light settings): from 13 s to 37 s (spin-polarised) on 16 vCPUs (AMD EPYC), summing to 81 s.", "r²SCAN relaxation, 5 runs (18 atoms): from 42 s (140 k-points, 2 steps) to 2.5 min (60 k-points, spin-polarised, 8 steps) on 16 vCPUs (AMD EPYC), summing to 8.0 min.", "r²SCAN single point with band energies, 3 runs (18 atoms, 140 k-points, spin-polarised): from 88 s (bands at 30 k-points) to 1.9 min (bands at 92 k-points) on 16 vCPUs (AMD EPYC), summing to 5.0 min.", "Together these used 3.9 vCPU-hours."]}}